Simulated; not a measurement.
{"pair": "Se–Au", "atomic_numbers": [34, 79], "series": ["Short-range repulsion between Se and another atom", "Short-range repulsion between Au and another atom"], "about": "The energy of two neutral atoms as they're pushed together, over that of the separate atoms in the same method. It sets how an ion scatters and slows in plasma etching, sputtering and implantation. Each value is that of the lowest electronic state found with the nuclei at rest. A real collision can be too fast to stay in that state, and can eject electrons, and in a solid the neighbours change the last few eV.", "method": "All-electron calculations in PySCF, spin-unrestricted, with scalar relativity (spin-free X2C), Gaussian nuclei, density fitting and no spin–orbit coupling. The basis is Dyall's uncontracted all-electron triple-zeta one, to which we added even-tempered diffuse functions, and d and f functions in its gaps. It has no counterpoise correction. Of the functionals, r²SCAN is the main one, and only ωB97M-V has a term for dispersion.", "search": "At each distance r²SCAN searched the spins and the numbers of filled σ, π, δ and φ orbitals, in the like double-zeta basis, with real orbitals and the symmetry C2v. It moved one electron at a time, tried the neighbouring distances' configurations and orbitals, and tried opposite spins on the two atoms. The other methods ranked up to twelve of its configurations within 2 eV of its lowest, in that basis. Its own lowest few and each of theirs were then run in the triple-zeta basis, where each method gives its lowest. They all start from r²SCAN's orbitals, so they can miss a state that it puts higher or lacks, as where Hartree–Fock would part the two spins further, or slide into another of the same symmetry. No solution's stability was tested, so one may be a saddle point, and too high. For each free atom, up to eight within 2 eV were run in every method. A d-block atom was also run from every high-spin filling of its s and d orbitals, and of their hybrids. Under about 100 eV, Hartree–Fock then made a like search of its own for the pair, and gives the lower of its two results. MP2 and CCSD(T) weren't run on that search's states.", "correlated_methods": "CCSD(T) is unrestricted MP2 in the triple-zeta basis, plus the difference between CCSD(T) and MP2 in the double-zeta one, without its highest empty orbitals. For the pair it's the lowest over the configurations that are lowest in r²SCAN, ωB97M-V or MP2. A run with an amplitude over 0.6 has broken down, and isn't counted, for the pair or for an atom. CCSD(T) also needs the same Hartree–Fock determinant in both bases. So under 100 eV it isn't given where a jump in the difference between their MP2 correlation energies suggests otherwise, as at about 0.2% of points. MP2 and CCSD(T) correlate the outer 17 of the 113 electrons, and are given only at distances where a gap still lies between those and the rest. In MP2 tests of four heavy pairs that freeze shallow shells, that raised the repulsion by up to 4% at 20 to 110 eV, and by up to 16% at a few eV.", "formulas": "ZBL, Kr–C and Molière aren't calculations of this pair. They're the general screened Coulomb formulas that simulators of sputtering and implantation use, with the last two on Firsov's screening length, as in SDTrimSP's manual (Mutzke et al., report IPP 2019-02).", "numerical_checks": "A sample of 89 pairs was searched again, about twice as widely. Atoms with open d shells are the hardest to search, and there is one such atom in 39 of those pairs, and two in 14. Of the sample's 1845 distances, the second search was over 0.05 eV lower at 5 (at worst by 0.08 eV, for Mg–La at 2.2 Å, or 4% of its energy of 2.11 eV), and the first at 4 (at worst by 0.12 eV, for Br–Zr at 2 Å, or 7.1% of its energy of -1.67 eV). At 24 test geometries of 12 pairs, a much finer grid, exact integrals on the same density, and dropping fewer nearly dependent functions each moved r²SCAN's repulsion by at most 0.004 eV, and at most 0.7%.", "lab_check": "This sort of pair hasn't been checked against measurements, which we have only for pairs of noble gases. Pairs of noble gases missed our check against 26 curves of 14 pairs, which were fitted to the scattering of fast beams between 1954 and 1974, and mostly come from one review (Leonas, Sov. Phys. Usp. 15, 266 (1973)). At the middles of those curves, from 0.4 to 78 eV, r²SCAN's closest approach is off by a mean 5.4% (the mark was 5%, the signed mean is +3.7% and the worst 13%), CCSD(T)'s by 5.4% and the ZBL formula's by 9.7%. In its changes between pairs, of a mean 0.61 Å, r²SCAN is off by 21% (the mark was a third), with the right sign in 219 of the 222 over 0.1 Å.", "free_atoms_in_r²SCAN": {"Se": {"spin": 2, "highest_filled_level_eV": -5.98}, "Au": {"spin": 1, "highest_filled_level_eV": -6.33}}, "energies_eV": [{"distance_Å": 0.35, "r²SCAN": 9201.9, "LDA": 9181.0, "PBE0": 9196.9, "ωB97M-V": 9201.7, "Hartree–Fock": 9209.7, "ZBL": 10071.7, "Kr–C": 9075.3, "Molière": 10345.2}, {"distance_Å": 0.4, "r²SCAN": 6334.4, "LDA": 6317.0, "PBE0": 6330.5, "ωB97M-V": 6334.2, "Hartree–Fock": 6341.2, "ZBL": 6933.1, "Kr–C": 6189.3, "Molière": 7380.2}, {"distance_Å": 0.45, "r²SCAN": 4471.5, "LDA": 4456.6, "PBE0": 4468.5, "ωB97M-V": 4471.7, "Hartree–Fock": 4478.5, "ZBL": 4907.7, "Kr–C": 4335.5, "Molière": 5376.2}, {"distance_Å": 0.5, "r²SCAN": 3186.5, "LDA": 3174.1, "PBE0": 3184.2, "ωB97M-V": 3186.9, "Hartree–Fock": 3192.1, "MP2": 3189.2, "CCSD(T)": 3189.8, "ZBL": 3553.6, "Kr–C": 3104.9, "Molière": 3977.0}, {"distance_Å": 0.6, "r²SCAN": 1678.4, "LDA": 1670.1, "PBE0": 1677.2, "ωB97M-V": 1678.8, "Hartree–Fock": 1680.9, "MP2": 1678.6, "CCSD(T)": 1679.0, "ZBL": 1963.7, "Kr–C": 1678.7, "Molière": 2248.5}, {"distance_Å": 0.7, "r²SCAN": 955.0, "LDA": 948.8, "PBE0": 954.5, "ωB97M-V": 955.6, "Hartree–Fock": 957.8, "MP2": 955.8, "CCSD(T)": 956.2, "ZBL": 1143.8, "Kr–C": 957.1, "Molière": 1310.6}, {"distance_Å": 0.8, "r²SCAN": 574.3, "LDA": 569.2, "PBE0": 574.3, "ωB97M-V": 575.2, "Hartree–Fock": 578.4, "MP2": 576.0, "CCSD(T)": 576.5, "ZBL": 693.0, "Kr–C": 566.9, "Molière": 780.4}, {"distance_Å": 0.9, "r²SCAN": 353.2, "LDA": 349.1, "PBE0": 353.4, "ωB97M-V": 354.1, "Hartree–Fock": 357.5, "MP2": 355.0, "CCSD(T)": 355.6, "ZBL": 433.1, "Kr–C": 345.2, "Molière": 472.1}, {"distance_Å": 1.0, "r²SCAN": 218.8, "LDA": 215.5, "PBE0": 219.1, "ωB97M-V": 219.6, "Hartree–Fock": 222.7, "MP2": 220.0, "CCSD(T)": 220.7, "ZBL": 277.9, "Kr–C": 214.5, "Molière": 289.3}, {"distance_Å": 1.1, "r²SCAN": 135.3, "LDA": 132.4, "PBE0": 135.6, "ωB97M-V": 136.2, "Hartree–Fock": 139.1, "MP2": 136.0, "CCSD(T)": 136.8, "ZBL": 182.4, "Kr–C": 135.3, "Molière": 179.0}, {"distance_Å": 1.2, "r²SCAN": 83.86, "LDA": 81.48, "PBE0": 84.24, "ωB97M-V": 84.7, "Hartree–Fock": 87.37, "MP2": 84.25, "CCSD(T)": 85.04, "ZBL": 122.2, "Kr–C": 86.35, "Molière": 111.7}, {"distance_Å": 1.3, "r²SCAN": 51.86, "LDA": 49.82, "PBE0": 52.26, "ωB97M-V": 52.67, "Hartree–Fock": 55.21, "MP2": 52.05, "CCSD(T)": 52.84, "ZBL": 83.42, "Kr–C": 55.61, "Molière": 70.19}, {"distance_Å": 1.4, "r²SCAN": 31.62, "LDA": 29.84, "PBE0": 32.04, "ωB97M-V": 32.4, "Hartree–Fock": 34.87, "MP2": 31.73, "CCSD(T)": 32.49, "ZBL": 57.91, "Kr–C": 36.07, "Molière": 44.37}, {"distance_Å": 1.5, "r²SCAN": 18.66, "LDA": 17.08, "PBE0": 19.08, "ωB97M-V": 19.42, "Hartree–Fock": 21.82, "MP2": 18.76, "CCSD(T)": 19.46, "ZBL": 40.83, "Kr–C": 23.54, "Molière": 28.19}, {"distance_Å": 1.6, "r²SCAN": 10.32, "LDA": 8.917, "PBE0": 10.74, "ωB97M-V": 11.05, "Hartree–Fock": 13.37, "MP2": 10.44, "CCSD(T)": 11.07, "ZBL": 29.18, "Kr–C": 15.44, "Molière": 17.99}, {"distance_Å": 1.8, "r²SCAN": 1.599, "LDA": 0.464, "PBE0": 2.005, "ωB97M-V": 2.26, "Hartree–Fock": 4.354, "MP2": 1.815, "CCSD(T)": 2.254, "ZBL": 15.46, "Kr–C": 6.722, "Molière": 7.41}, {"distance_Å": 2.0, "r²SCAN": -1.702, "LDA": -2.648, "PBE0": -1.338, "ωB97M-V": -1.137, "Hartree–Fock": 0.678, "MP2": -1.385, "CCSD(T)": -1.145, "ZBL": 8.509, "Kr–C": 2.965, "Molière": 3.09}, {"distance_Å": 2.2, "r²SCAN": -2.66, "LDA": -3.471, "PBE0": -2.352, "ωB97M-V": -2.202, "Hartree–Fock": -0.661, "MP2": -2.278, "CCSD(T)": -2.197, "ZBL": 4.826, "Kr–C": 1.321, "Molière": 1.302}], "closest_approach": {"about": "The turning point of a head-on collision with that energy in the centre-of-mass frame, by interpolating each method's energies.", "values": [{"energy_eV": 1, "distance_Å": {"r²SCAN": 1.825, "LDA": 1.779, "PBE0": 1.842, "ωB97M-V": 1.853, "Hartree–Fock": 1.972, "MP2": 1.835, "CCSD(T)": 1.853, "ZBL": 2.794, "Kr–C": 2.269, "Molière": 2.261}, "formulas'_errors_in_%_of_r²SCAN's_distance": {"ZBL": 53.1, "Kr–C": 24.4, "Molière": 23.9}, "of_the_methods_but_Hartree–Fock": {"spread_in_%_of_r²SCAN's_distance": 4.1, "against_ZBL": "all stop the atoms closer together"}}, {"energy_eV": 3, "distance_Å": {"r²SCAN": 1.751, "LDA": 1.717, "PBE0": 1.764, "ωB97M-V": 1.773, "Hartree–Fock": 1.854, "MP2": 1.757, "CCSD(T)": 1.773, "ZBL": 2.374, "Kr–C": 1.997, "Molière": 2.007}, "formulas'_errors_in_%_of_r²SCAN's_distance": {"ZBL": 35.6, "Kr–C": 14.0, "Molière": 14.6}, "of_the_methods_but_Hartree–Fock": {"spread_in_%_of_r²SCAN's_distance": 3.2, "against_ZBL": "all stop the atoms closer together"}}, {"energy_eV": 10, "distance_Å": {"r²SCAN": 1.605, "LDA": 1.584, "PBE0": 1.612, "ωB97M-V": 1.616, "Hartree–Fock": 1.656, "MP2": 1.607, "CCSD(T)": 1.617, "ZBL": 1.945, "Kr–C": 1.704, "Molière": 1.732}, "formulas'_errors_in_%_of_r²SCAN's_distance": {"ZBL": 21.2, "Kr–C": 6.2, "Molière": 7.9}, "of_the_methods_but_Hartree–Fock": {"spread_in_%_of_r²SCAN's_distance": 2.0, "against_ZBL": "all stop the atoms closer together"}}, {"energy_eV": 30, "distance_Å": {"r²SCAN": 1.41, "LDA": 1.399, "PBE0": 1.413, "ωB97M-V": 1.415, "Hartree–Fock": 1.432, "MP2": 1.411, "CCSD(T)": 1.416, "ZBL": 1.592, "Kr–C": 1.443, "Molière": 1.486}, "formulas'_errors_in_%_of_r²SCAN's_distance": {"ZBL": 12.9, "Kr–C": 2.3, "Molière": 5.4}, "of_the_methods_but_Hartree–Fock": {"spread_in_%_of_r²SCAN's_distance": 1.2, "against_ZBL": "all stop the atoms closer together"}}, {"energy_eV": 100, "distance_Å": {"r²SCAN": 1.163, "LDA": 1.158, "PBE0": 1.164, "ωB97M-V": 1.165, "Hartree–Fock": 1.171, "MP2": 1.164, "CCSD(T)": 1.166, "ZBL": 1.252, "Kr–C": 1.167, "Molière": 1.224}, "formulas'_errors_in_%_of_r²SCAN's_distance": {"ZBL": 7.6, "Kr–C": 0.3, "Molière": 5.2}, "of_the_methods_but_Hartree–Fock": {"spread_in_%_of_r²SCAN's_distance": 0.7, "against_ZBL": "all stop the atoms closer together"}}, {"energy_eV": 300, "distance_Å": {"r²SCAN": 0.934, "LDA": 0.931, "PBE0": 0.934, "ωB97M-V": 0.935, "Hartree–Fock": 0.937, "MP2": 0.935, "CCSD(T)": 0.936, "ZBL": 0.982, "Kr–C": 0.929, "Molière": 0.992}, "formulas'_errors_in_%_of_r²SCAN's_distance": {"ZBL": 5.2, "Kr–C": -0.5, "Molière": 6.3}, "of_the_methods_but_Hartree–Fock": {"spread_in_%_of_r²SCAN's_distance": 0.5, "against_ZBL": "all stop the atoms closer together"}}, {"energy_eV": 1000, "distance_Å": {"r²SCAN": 0.691, "LDA": 0.69, "PBE0": 0.691, "ωB97M-V": 0.692, "Hartree–Fock": 0.692, "MP2": 0.692, "CCSD(T)": 0.692, "ZBL": 0.726, "Kr–C": 0.692, "Molière": 0.752}, "formulas'_errors_in_%_of_r²SCAN's_distance": {"ZBL": 5.0, "Kr–C": 0.1, "Molière": 8.7}, "of_the_methods_but_Hartree–Fock": {"spread_in_%_of_r²SCAN's_distance": 0.2, "against_ZBL": "all stop the atoms closer together"}}, {"energy_eV": 3000, "distance_Å": {"r²SCAN": 0.509, "LDA": 0.508, "PBE0": 0.509, "ωB97M-V": 0.509, "Hartree–Fock": 0.509, "MP2": 0.509, "CCSD(T)": 0.509, "ZBL": 0.527, "Kr–C": 0.505, "Molière": 0.549}, "formulas'_errors_in_%_of_r²SCAN's_distance": {"ZBL": 3.6, "Kr–C": -0.7, "Molière": 7.8}, "of_the_methods_but_Hartree–Fock": {"spread_in_%_of_r²SCAN's_distance": 0.1, "against_ZBL": "all stop the atoms closer together"}}]}, "momentum_transfer_cross_section": {"about": "The classical scattering integral of 1 − cos θ over the impact area, at that energy in the centre-of-mass frame, by our own quadrature. A calculated curve counts only where it's positive, so the pair's attraction is left out. The nuclear stopping is the energy that the moving atom loses to one at rest, integrated over the impact area, and so is that area times half its loss in a head-on collision. It's for the elements' mean masses, and leaves out electronic stopping.", "values": [{"energy_eV": 100, "area_Å²": {"r²SCAN": 4.83, "LDA": 4.79, "PBE0": 4.84, "ωB97M-V": 4.85, "Hartree–Fock": 4.9, "MP2": 4.84, "CCSD(T)": 4.86, "ZBL": 5.67, "Kr–C": 4.86, "Molière": 5.28}, "formulas'_errors_in_%_of_r²SCAN's_area": {"ZBL": 17.4, "Kr–C": 0.6, "Molière": 9.2}, "nuclear_stopping": {"Se on Au": {"energy_in_the_laboratory_eV": 140, "eV_Å²": {"r²SCAN": 277.0, "ZBL": 325.0}}, "Au on Se": {"energy_in_the_laboratory_eV": 349, "eV_Å²": {"r²SCAN": 690.0, "ZBL": 810.0}}}}, {"energy_eV": 300, "area_Å²": {"r²SCAN": 3.2, "LDA": 3.19, "PBE0": 3.21, "ωB97M-V": 3.21, "Hartree–Fock": 3.22, "MP2": 3.21, "CCSD(T)": 3.21, "ZBL": 3.56, "Kr–C": 3.17, "Molière": 3.56}, "formulas'_errors_in_%_of_r²SCAN's_area": {"ZBL": 11.1, "Kr–C": -1.2, "Molière": 11.1}, "nuclear_stopping": {"Se on Au": {"energy_in_the_laboratory_eV": 420, "eV_Å²": {"r²SCAN": 550.0, "ZBL": 611.0}}, "Au on Se": {"energy_in_the_laboratory_eV": 1048, "eV_Å²": {"r²SCAN": 1370.0, "ZBL": 1520.0}}}}, {"energy_eV": 1000, "area_Å²": {"r²SCAN": 1.83, "LDA": 1.83, "PBE0": 1.83, "ωB97M-V": 1.83, "Hartree–Fock": 1.84, "MP2": 1.84, "CCSD(T)": 1.84, "ZBL": 2.01, "Kr–C": 1.82, "Molière": 2.13}, "formulas'_errors_in_%_of_r²SCAN's_area": {"ZBL": 9.4, "Kr–C": -0.8, "Molière": 15.9}, "nuclear_stopping": {"Se on Au": {"energy_in_the_laboratory_eV": 1401, "eV_Å²": {"r²SCAN": 1050.0, "ZBL": 1150.0}}, "Au on Se": {"energy_in_the_laboratory_eV": 3494, "eV_Å²": {"r²SCAN": 2620.0, "ZBL": 2860.0}}}}, {"energy_eV": 3000, "area_Å²": {"r²SCAN": 1.01, "LDA": 1.01, "PBE0": 1.01, "ωB97M-V": 1.01, "Hartree–Fock": 1.01, "MP2": 1.01, "CCSD(T)": 1.01, "ZBL": 1.1, "Kr–C": 1.01, "Molière": 1.19}, "formulas'_errors_in_%_of_r²SCAN's_area": {"ZBL": 8.8, "Kr–C": -0.5, "Molière": 18.1}, "nuclear_stopping": {"Se on Au": {"energy_in_the_laboratory_eV": 4203, "eV_Å²": {"r²SCAN": 1740.0, "ZBL": 1890.0}}, "Au on Se": {"energy_in_the_laboratory_eV": 10482, "eV_Å²": {"r²SCAN": 4330.0, "ZBL": 4710.0}}}}]}, "electronic_states": {"about": "In r²SCAN. The screening is the energy as a share of the bare nuclei's repulsion. The spin is the excess of electrons with one spin over those with the other, or 2S. Where S² is well over S(S + 1), the determinant mixes several spin states, and its spin needn't be the true ground state's. Other methods' spins are given where their lowest configuration's differs. A dipole is positive if the second atom's end is. The next configuration's energy is over the lowest's, and is given only where one that was run lies within 1 eV. It has to differ in its numbers of σ, π, δ or φ electrons, or of doubly filled orbitals.", "values": [{"distance_Å": 0.35, "screening": 0.0833, "electrons": "40 σ, 47 π, 20 δ, 6 φ", "S²": 1.68, "highest_filled_level_eV": -3.58, "dipole_D": -2.86, "next_configuration_eV": 0.76, "starts_tried": 24}, {"distance_Å": 0.4, "screening": 0.0655, "electrons": "40 σ, 48 π, 20 δ, 5 φ", "S²": 0.75, "highest_filled_level_eV": -3.39, "dipole_D": -2.51, "next_configuration_eV": 0.51, "starts_tried": 15}, {"distance_Å": 0.45, "screening": 0.052, "electrons": "41 σ, 48 π, 20 δ, 4 φ", "S²": 0.76, "highest_filled_level_eV": -3.85, "dipole_D": -2.17, "starts_tried": 10}, {"distance_Å": 0.5, "screening": 0.0412, "electrons": "41 σ, 48 π, 20 δ, 4 φ", "S²": 0.76, "highest_filled_level_eV": -3.42, "dipole_D": 0.38, "starts_tried": 8}, {"distance_Å": 0.6, "screening": 0.026, "electrons": "41 σ, 48 π, 20 δ, 4 φ", "S²": 0.75, "highest_filled_level_eV": -2.82, "dipole_D": 2.8, "starts_tried": 8}, {"distance_Å": 0.7, "screening": 0.0173, "electrons": "41 σ, 48 π, 20 δ, 4 φ", "S²": 0.75, "highest_filled_level_eV": -2.64, "dipole_D": 2.93, "starts_tried": 8}, {"distance_Å": 0.8, "screening": 0.0119, "electrons": "41 σ, 48 π, 20 δ, 4 φ", "S²": 0.75, "highest_filled_level_eV": -3.18, "dipole_D": -1.32, "starts_tried": 6}, {"distance_Å": 0.9, "screening": 0.00822, "electrons": "41 σ, 48 π, 20 δ, 4 φ", "S²": 0.75, "highest_filled_level_eV": -5.72, "dipole_D": -1.23, "starts_tried": 6}, {"screening": 0.00566, "electrons": "41 σ, 48 π, 20 δ, 4 φ", "S²": 0.75, "highest_filled_level_eV": -6.04, "dipole_D": -0.34, "next_configuration_eV": 0.22, "starts_tried": 6}, {"distance_Å": 1.1, "screening": 0.00385, "electrons": "42 σ, 47 π, 20 δ, 4 φ", "S²": 0.75, "highest_filled_level_eV": -5.65, "dipole_D": -0.43, "starts_tried": 6}, {"distance_Å": 1.2, "screening": 0.0026, "electrons": "42 σ, 47 π, 20 δ, 4 φ", "S²": 0.75, "highest_filled_level_eV": -5.42, "dipole_D": 0.22, "starts_tried": 6}, {"distance_Å": 1.3, "screening": 0.00174, "electrons": "42 σ, 47 π, 20 δ, 4 φ", "S²": 0.76, "highest_filled_level_eV": -5.28, "dipole_D": 0.7, "starts_tried": 9}, {"distance_Å": 1.4, "screening": 0.00114, "electrons": "42 σ, 47 π, 20 δ, 4 φ", "S²": 0.76, "highest_filled_level_eV": -5.2, "dipole_D": 1.04, "starts_tried": 9}, {"distance_Å": 1.5, "screening": 0.000724, "electrons": "42 σ, 47 π, 20 δ, 4 φ", "S²": 0.76, "highest_filled_level_eV": -5.18, "dipole_D": 1.3, "starts_tried": 10}, {"distance_Å": 1.6, "screening": 0.000427, "electrons": "42 σ, 47 π, 20 δ, 4 φ", "S²": 0.76, "highest_filled_level_eV": -5.19, "dipole_D": 1.5, "starts_tried": 10}, {"distance_Å": 1.8, "screening": 7.44e-05, "electrons": "42 σ, 47 π, 20 δ, 4 φ", "S²": 0.76, "highest_filled_level_eV": -5.27, "dipole_D": 1.78, "starts_tried": 10}, {"distance_Å": 2.0, "screening": -8.8e-05, "electrons": "42 σ, 47 π, 20 δ, 4 φ", "S²": 0.76, "highest_filled_level_eV": -5.39, "dipole_D": 1.93, "starts_tried": 13}, {"distance_Å": 2.2, "screening": -0.000151, "electrons": "42 σ, 47 π, 20 δ, 4 φ", "S²": 0.76, "highest_filled_level_eV": -5.5, "dipole_D": 1.99, "starts_tried": 14}]}, "convergence_with_the_basis": [{"distance_Å": 0.5, "r²SCAN_eV": {"double_zeta": 3214.3, "triple_zeta": 3186.5, "quadruple_zeta": 3182.3}, "triple_over_quadruple_in_%": 0.1}, {"distance_Å": 0.9, "r²SCAN_eV": {"double_zeta": 356.5, "triple_zeta": 353.2, "quadruple_zeta": 351.3}, "triple_over_quadruple_in_%": 0.5}, {"distance_Å": 1.4, "r²SCAN_eV": {"double_zeta": 32.21, "triple_zeta": 31.62, "quadruple_zeta": 31.46}, "triple_over_quadruple_in_%": 0.5}, {"distance_Å": 1.8, "r²SCAN_eV": {"double_zeta": 1.742, "triple_zeta": 1.599, "quadruple_zeta": 1.567}, "triple_over_quadruple_in_%": 2.1}], "against_VASP": {"about": "How close VASP's PAW files can come. These are other runs than those above: r²SCAN without spin and with Fermi smearing of 0.3 eV, for the pair and its atoms, so that both codes treat spin and occupations alike. The values are free energies. VASP had its PBE-made files, a cubic box of 11 Å and the stated cutoff. Its error is against PySCF with all electrons, and includes those of its frozen cores, its overlapping spheres, its cutoff and its box, and that of PySCF's basis. The box's reached 3.5% in tests with Cs, at 3 eV. VASP's error is given as a percentage only where the all-electron repulsion is over 3 eV. A null is a run that didn't converge or finish, as VASP's may not where its spheres overlap far.", "values": [{"distance_Å": 1.1, "all_electrons_eV": 134.8, "VASP_eV": {"Se and Au at 400 eV": 92.95, "Se_sv_GW and Au_sv_GW at 900 eV": 145.3}, "error_in_%": {"Se and Au at 400 eV": -31.1, "Se_sv_GW and Au_sv_GW at 900 eV": 7.8}}, {"distance_Å": 1.2, "all_electrons_eV": 83.41, "VASP_eV": {"Se and Au at 400 eV": 64.55, "Se_sv_GW and Au_sv_GW at 900 eV": 87.85}, "error_in_%": {"Se and Au at 400 eV": -22.6, "Se_sv_GW and Au_sv_GW at 900 eV": 5.3}}, {"distance_Å": 1.3, "all_electrons_eV": 51.42, "VASP_eV": {"Se and Au at 400 eV": 43.74, "Se_sv_GW and Au_sv_GW at 900 eV": 53.46}, "error_in_%": {"Se and Au at 400 eV": -14.9, "Se_sv_GW and Au_sv_GW at 900 eV": 4.0}}, {"distance_Å": 1.4, "all_electrons_eV": 31.18, "VASP_eV": {"Se and Au at 400 eV": 28.39, "Se_sv_GW and Au_sv_GW at 900 eV": 32.13}, "error_in_%": {"Se and Au at 400 eV": -8.9, "Se_sv_GW and Au_sv_GW at 900 eV": 3.1}}, {"distance_Å": 1.5, "all_electrons_eV": 18.22, "VASP_eV": {"Se and Au at 400 eV": 17.32, "Se_sv_GW and Au_sv_GW at 900 eV": 18.63}, "error_in_%": {"Se and Au at 400 eV": -5.0, "Se_sv_GW and Au_sv_GW at 900 eV": 2.2}}, {"distance_Å": 1.6, "all_electrons_eV": 9.887, "VASP_eV": {"Se and Au at 400 eV": 9.621, "Se_sv_GW and Au_sv_GW at 900 eV": 10.05}, "error_in_%": {"Se and Au at 400 eV": -2.7, "Se_sv_GW and Au_sv_GW at 900 eV": 1.6}}, {"distance_Å": 1.8, "all_electrons_eV": 1.175, "VASP_eV": {"Se and Au at 400 eV": 1.17, "Se_sv_GW and Au_sv_GW at 900 eV": 1.204}}, {"distance_Å": 2.0, "all_electrons_eV": -2.108, "VASP_eV": {"Se and Au at 400 eV": -2.093, "Se_sv_GW and Au_sv_GW at 900 eV": -2.087}}, {"distance_Å": 2.2, "all_electrons_eV": -3.041, "VASP_eV": {"Se and Au at 400 eV": -3.024, "Se_sv_GW and Au_sv_GW at 900 eV": -3.018}}, {"distance_Å": 2.4, "all_electrons_eV": -2.994, "VASP_eV": {"Se and Au at 400 eV": -2.974, "Se_sv_GW and Au_sv_GW at 900 eV": -2.97}}]}, "run_times": ["a free atom's levels in PySCF, in r²SCAN and then Hartree–Fock, to choose its frozen core, 2 runs (1 atoms): 7 to 28 s each on 16 vCPUs (AMD EPYC).", "all-electron runs of a free atom in PySCF: a search of its configurations in r²SCAN, and then LDA, PBE0, ωB97M-V, Hartree–Fock, MP2 and CCSD(T), 2 runs (1 atoms): 16 to 216 s each on 16 vCPUs (AMD EPYC).", "all-electron runs of the pair at each distance in PySCF: a search of its configurations in r²SCAN, and then LDA, PBE0, ωB97M-V, Hartree–Fock, MP2 and CCSD(T) (2 atoms): 4,485 s on 32 vCPUs (AMD EPYC).", "a search of the pair's configurations, in all-electron Hartree–Fock in PySCF (2 atoms): 878 s on 32 vCPUs (AMD EPYC).", "all-electron runs of a free atom in PySCF, from each high-spin filling of its s and d orbitals: r²SCAN, LDA, PBE0, ωB97M-V, Hartree–Fock, MP2 and CCSD(T) (1 atoms): 109 s on 16 vCPUs (AMD EPYC).", "all-electron r²SCAN single points without spin in PySCF, of the pair and its atoms (2 atoms): 243 s on 16 vCPUs (AMD EPYC)."]}